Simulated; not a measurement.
{"property": "adsorption energy", "adsorbate": "MoO2Cl2", "adsorbate_name": "dichlorodioxomolybdenum", "adsorbate_formula": "Cl2MoO2", "surface": "bare amorphous HfO₂", "series": ["Adsorption of MoO2Cl2 on bare HfO₂, changing its form and face", "Adsorption of MoO2Cl2 on amorphous HfO₂, changing how the surface is ended"], "definition": "The energy of the slab with one adsorbate, less those of the relaxed clean slab and the free adsorbate, so that a negative one means binding. It has no zero-point, thermal or spin–orbit term.", "method": "Plane-wave PAW DFT, with a dipole correction and Gaussian smearing of 0.01 eV, extrapolated to none. r²SCAN+rVV10 relaxed the slabs at a cutoff of 570 eV with the Γ point. rev-vdW-DF2, RPBE-D3, HSE06-D3 and ωB97M-V are self-consistent single points on those structures, at 510 eV (570 for ωB97M-V). D3 is the dftd3 library's, with zero damping for RPBE and Becke–Johnson damping for HSE06. The free adsorbate is in a box, at Γ. The DFT code's cutoffs are the middle of a smooth edge, and its single points have its search for lower electronic states. The slab's runs have no spin, and that with the adsorbate was tested for a magnetic state.", "slab": "The slab was cut from a glass that the learned potential PET-MAD-S 1.6 quenched from the melt, and that r²SCAN+rVV10 relaxed to zero stress. Its lower part is held, and carries three split water molecules. That potential placed the water, and annealed the slab, and r²SCAN+rVV10 then chose among several forms. Its cell has 59 O, 28 Hf and 6 H, and one adsorbate on one side, which is 0.84 per nm².", "search": "The learned potential PET-MAD with D3 and another learned potential proposed poses from 208 starts and 48 further moves. DFT took a few steps in 10 trials, and went on to relax 5. The search was for the whole molecule, and didn't look for its reactions, whose products may lie much lower. Starts were put in contact, so a barrier may lie between the gas and a structure here.", "known_errors": "Against 25 measured energies of small molecules on bare MgO, TiO₂ and ZnO, r²SCAN+rVV10 passed our check. It missed them by 0.12 eV on average (20% of their mean), always binding too strongly, and changes between like cases by 0.08 eV (23%). The other methods' errors in the energies were 9% in rev-vdW-DF2, 17% in RPBE-D3, 24% in HSE06-D3 and 19% in ωB97M-V. None of those adsorbates had Cl or Mo, so this case counts as unchecked. In 76 adsorptions of molecules on silicon and, less often, its oxide and nitride, mostly weak ones, the mean differences from our values corrected to CCSD(T) were 8% (0.05 eV) for r²SCAN+rVV10, 10% for rev-vdW-DF2, 12% for ωB97M-V, 15% for RPBE-D3 and 17% for HSE06-D3. In 70 random cases, two searches that were at least as thorough as this one differed by over 0.05 eV in five (by up to 1.2 eV, or about 50%), and in a sixth only one of them found a minimum with the molecule whole. So a lower structure is missed in a few per cent or more. In 25 cases, 1.3 to 2 times the area moved the energy by 0.02 eV on average (1%), and 0.19 at most. In 27 cases on nine crystalline faces, a slab half as thick again moved it by 0.01 eV on average (1%) and 0.08 at most, but on rutile TiO₂(110) the thickness moved it by up to 0.3 eV (12%). ", "notes": ["This is one patch of 1.2 nm² of one glass, whose sites differ from each other and from other patches'."], "adsorption_energy_eV": {"r²SCAN+rVV10": -3.08, "rev-vdW-DF2": -2.63, "RPBE-D3": -2.38, "HSE06-D3": -3.23, "ωB97M-V": -3.08}, "agreement": "The 5 functionals agree on the sign. They span 0.85 eV, or 28% of r²SCAN+rVV10's value.", "log10_of_the_desorption_rate_per_s": {"about": "Only an estimate, which takes the binding energy for the barrier. Its prefactor of 1e16 per second is assumed, and could be off by two or three powers of ten. Each 0.1 eV of error in the energy is about another, and r²SCAN+rVV10 mostly binds too strongly, so the true rate is probably higher, and may lie outside the range. A reaction may come first.", "150 °C": {"r²SCAN+rVV10": -21, "range_over_the_functionals": [-22, -12]}, "300 °C": {"r²SCAN+rVV10": -11, "range_over_the_functionals": [-12, -5]}}, "in_r²SCAN+rVV10": {"geometry": {"about": "A bond here is a distance within 0.4 Å of the sum of two covalent radii, or 0.3 Å with H.", "binding": "Its Mo is bonded to 1 O of the surface; 1 of its O is bonded to 1 Hf of the surface; 1 of its Cl is bonded to 1 Hf of the surface.", "bonds_to_the_surface": {"adsorbate Mo (which had bonds to 2 Cl and 2 O) to surface O (which had bonds to 2 Hf)": {"ang": [1.87], "bond_index_ICOBI": [0.88]}, "adsorbate O (which had bonds to 1 Mo) to surface Hf (which had bonds to 5 O)": {"ang": [2.09], "bond_index_ICOBI": [0.58]}, "adsorbate Cl (which had bonds to 1 Mo) to surface Hf (which had bonds to 5 O)": {"ang": [2.61], "bond_index_ICOBI": [0.49]}}, "height_of_its_lowest_O_over_the_outermost_O_ang": 0.16, "its_most_changed_bonds_free_and_adsorbed_ang": {"Mo–Cl": [[2.249, 2.597], [2.249, 2.268]], "Mo–O": [[1.675, 1.788], [1.675, 1.664]]}, "largest_move_in_the_slab_but_for_H_ang": {"O": 0.43}, "shortest_distance_to_its_periodic_images_ang": 7.5}, "parts_of_the_energy_eV": {"straining_the_slab": 1.81, "straining_the_adsorbate": 2.44, "joining_the_two_in_those_shapes": -7.33}, "rVV10's_term_within_the_whole_eV": -0.44, "bader_charges_e": {"net_on_the_adsorbate's_atoms": -0.23, "at_its_closest_bonds_before_and_after": {"adsorbate Mo (which had bonds to 2 Cl and 2 O)": [2.46, 2.63], "surface O (which had bonds to 2 Hf)": [-1.26, -1.2], "adsorbate O (which had bonds to 1 Mo)": [-0.75, -1.04], "adsorbate Cl (which had bonds to 1 Mo)": [-0.48, -0.63]}}, "dipole_of_the_free_adsorbate_debye": 1.22, "shift_of_the_vacuum_level_on_adsorption_eV": 0.49, "vibrations": {"about": "Harmonic and unscaled. The slab is fixed but for atoms bonded to the adsorbate (unless 6.5 or more times as heavy as their partner), so some modes are partly the slab's. The zero-point change is with all of it fixed. The adsorbed list has only modes with over 12% of their kinetic energy on the adsorbate, so it may lack the Mo–O stretching against the surface, in which mostly the slab's lighter atom moves. Modes against the surface are rough, and those under 100 cm⁻¹ aren't listed.", "free_per_cm": [1036, 1007, 458, 440, 344, 240, 207, 177, 117], "adsorbed_per_cm": [1039, 841, 705, 446, 428, 391, 333, 304, 258, 234, 228, 202, 186, 169, 151, 134, 119], "change_of_zero_point_energy_on_adsorption_eV": 0.04}, "other_relaxed_structures": [{"binding": "1 of its O is bonded to 1 Hf of the surface; its Mo is bonded to 2 O of the surface.", "closest_bonds": ["adsorbate O (which had bonds to 1 Mo) to surface Hf (which had bonds to 5 O), 2.02 Å", "adsorbate Mo (which had bonds to 2 Cl and 2 O) to surface O (which had bonds to 2 Hf), 1.96 Å"], "energy_from_the_same_zero_eV": -2.9}, {"binding": "It is split into ClMoO2 (bonded to the surface's O) and Cl (bonded to the surface's Hf). Within the adsorbate 1 Mo–Cl bond opened.", "energy_from_the_same_zero_eV": -2.68}], "structure": {"about": "In Å, from the slab's nearest atom, with z along the outward normal.", "cell_ang": [[11.045, 0.0, 0.0], [-0.301, 10.819, 0.0], [0.0, 0.0, 32.0]], "adsorbate": ["Mo 0.19 -1.18 1.44", "O -1.02 -1.06 2.57", "O -0.23 -2.65 0.51", "Cl 2.09 -2.03 2.36", "Cl 1.19 1.07 2.25"], "nearest_atoms_of_the_slab": ["O 0.00 0.00 0.00", "Hf -1.15 -3.38 -1.22", "Hf 1.50 1.72 -0.25", "O -2.23 -1.57 -0.86", "O 0.18 -4.92 -1.33", "O -0.17 -2.09 -2.43", "O 3.22 0.79 -0.01", "O 0.83 3.51 0.36", "O -2.28 -5.21 -0.81", "Hf -0.94 -0.09 -1.94", "O 3.03 -4.49 -0.34"]}}, "orbital_levels_from_the_vacuum_eV": {"about": "A thin slab's edges differ from a thick crystal's, and may be those of either face. An empty level within 1.2 eV of the vacuum is left out.", "r²SCAN+rVV10": {"clean_slab_over_the_whole_zone": {"highest_filled": -7.07, "lowest_empty": -2.8}, "free_adsorbate": {"highest_filled": -8.68, "lowest_empty": -4.51}, "with_the_adsorbate_on_the_mesh": {"highest_filled": -7.59, "lowest_empty": -5.16, "shares_of_those_on_the_adsorbate": [0.0, 0.87]}}, "HSE06": {"clean_slab_over_the_whole_zone": {"highest_filled": -7.76, "lowest_empty": -2.43}, "free_adsorbate": {"highest_filled": -9.54, "lowest_empty": -4.26}, "with_the_adsorbate_on_the_mesh": {"highest_filled": -8.29, "lowest_empty": -4.82, "shares_of_those_on_the_adsorbate": [0.01, 0.87]}}}, "runs_below": "They are those on the slab with its adsorbate, and any that ran out of memory. The references' had like inputs, and are left out with their warnings. The first steps were stopped after six on purpose, which the DFT code can call a failure.", "run_times": ["relaxations with a learned potential, and not DFT (98 atoms): 26 s on one shared H100.", "search for poses with the learned potential PET-MAD-S 1.6.0 and D3 (98 atoms): 752 s on 16 vCPUs (Intel Xeon).", "r²SCAN+rVV10 first steps from several poses in the DFT code, 3 runs (98 atoms): 214 to 1,007 s each on 8 vCPUs (AMD EPYC, Intel Xeon).", "r²SCAN+rVV10 relaxation, 3 runs (98 atoms): 75 to 301 s each on 8 vCPUs (AMD EPYC, Intel Xeon).", "r²SCAN+rVV10 forces at displaced structures, for vibrations, in the DFT code (98 atoms): 3,860 s on 8 vCPUs (Intel Xeon).", "r²SCAN+rVV10 single point, 4 runs (98 atoms): 167 to 707 s each on 8 vCPUs (AMD EPYC, Intel Xeon).", "rev-vdW-DF2 and RPBE single points (98 atoms): 47 s on 8 vCPUs (AMD EPYC).", "HSE06 single point (98 atoms): 882 s on 8 vCPUs (Intel Xeon).", "run in the DFT code that needed more memory: 1,077 s on 8 vCPUs (Intel Xeon).", "ωB97M-V single point (98 atoms): 1,679 s on 16 vCPUs (Intel Xeon)."]}